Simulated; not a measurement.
{"formula": "Tl3Tb2ErSe6", "space_group": "C2/m", "property": "electric field gradients and quadrupole couplings", "method": {"name": "r²SCAN+rVV10", "program": "our DFT code", "known_error": "In our tests on 74 crystals, 83 quadrupole couplings of various elements lay typically 10% from the measured ones, and within 25% four times in five, though small ones can be far off."}, "notes": ["The gradients are for atoms at rest. Vzz is the tensor's principal value of largest size. A site's number counts its element's sites in the structure's order.", "Spin–orbit coupling is left out, which can move the gradients at and beside Tl. In our tests it moved some heavy elements' by next to nothing, and Bi's in Bi₂Se₃ by over half.", "We haven't compared a gradient at Tl1 and Tl2 with measurement, so the known error doesn't cover it.", "The remaining notes are on the crystal's structure and ground state.", "Tb and Er are calculated as trivalent, with their 4f electrons held in the core, so those moments and levels are left out. Their PAW files are pslibrary's, regenerated with an added f projector that was set by agreement with VASP.", "The gap in r²SCAN+rVV10 is typically 20 to 30% too narrow, by our tests.", "The ground state's values with spin–orbit coupling are our DFT code's without it, plus the changes that VASP finds in r²SCAN, since our DFT code can't add it with our PAW files that hold 4f electrons in the core."], "values": {"sites": {"Tl1": {"Vzz_1e21_V_per_m2": -6.38, "asymmetry": 0.15}, "Tl2": {"Vzz_1e21_V_per_m2": -6.3, "asymmetry": 0.06}, "Tb": {"Vzz_1e21_V_per_m2": null}, "Er": {"Vzz_1e21_V_per_m2": null}, "Se1": {"Vzz_1e21_V_per_m2": 2.66, "asymmetry": 0.1, "Vzz_axis": "at 54° to its shortest bond (to Er)"}, "Se2": {"Vzz_1e21_V_per_m2": 2.57, "asymmetry": 0.09, "Vzz_axis": "at 53° to its shortest bond (to Er)"}}}, "structure": {"cell": {"a": 7.152, "b": 12.388, "c": 8.055, "beta": 107.22}, "sites": [["Tl", "2a", 0, 0, 0], ["Tl", "4g", 0, 0.3325, 0], ["Tb", "4h", 0, 0.1666, 0.5], ["Er", "2d", 0, 0.5, 0.5], ["Se", "4i", 0.239, 0, 0.7064], ["Se", "8j", 0.2335, 0.3351, 0.7055]], "relaxed_in": "r²SCAN+rVV10", "starting_structure": "a calculated one from the Alexandria database"}, "ground_state": {"method": "r²SCAN+rVV10", "program": "our DFT code", "energy_above_hull_meV_per_atom": 0, "magnetic_order_without_4f_moments": "none"}, "notes_on_the_results": {"notes": ["In 10²¹ V/m², Vzz comes out as +1.76 (asymmetry 0.14) at Tb and +0.89 (asymmetry 0.31) at Er. That isn't given as a value, since the 4f electrons are frozen as a round shell, which leaves out their own gradient.", "By Löwdin's projections, Se1's p orbital along the axis of Vzz holds 1.54 electrons, and the two across it 1.58 each on average; Se2's p orbital along the axis of Vzz holds 1.54 electrons, and the two across it 1.58 each on average. These counts move charge from anions to cations, so they compare only between sites with like neighbours, and to about 0.03 electron. In our tests an imbalance of under 0.2 electron followed the gradient poorly."]}, "run_times": {"this_property": ["Our DFT code, r²SCAN+rVV10 single point with electric field gradients (12 atoms, 108 k-points): 16 s on 16 vCPUs (Intel Xeon).", "Our DFT code, r²SCAN+rVV10 single point (12 atoms, 108 k-points): 18 s on 16 vCPUs (Intel Xeon).", "Together these used 9.1 vCPU-minutes."]}}